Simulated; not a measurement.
{"material": "amorphous Al₅₈La₃₆B₆ oxynitride with 39% N", "family": "silicate glasses and oxynitrides", "design": {"base": "Al", "second": "La", "second_percent": 36, "third": "B", "third_percent": 6, "fourth": null, "fourth_percent": 0, "nitrogen": 39}, "nominal_atomic_percent": {"Al": 25.72, "B": 2.66, "La": 15.96, "N": 21.71, "O": 33.95}, "method": "One cell of this glass, which learned potentials quenched from the melt and DFT then relaxed. One cell's values scatter about the glass's. Springs kept the hot anions from pairing. So fast a quench leaves more disorder than a real glass has, and the composition may really crystallise or unmix. VASP then calculated the cells in r²SCAN+rVV10 at one k-point, without spin. A cell counts as relaxed if no force is over 0.15 eV/Å. A learned potential proposes how the ions follow a strain or a field, and directions in which it slides are pinned. That can leave one cell's modulus a fifth too high. The moduli are Voigt's averages, an upper bound. Neighbours are counted within 1.32 times the cation's usual distance to its three nearest anions, and their means are over the cations. The mean bond length averages each kind of bond's median. The formation energy is from the elements' crystals and molecules, whose runs had their own cutoff and k-meshes, with no correction. The electrons' responses are plain r²SCAN's. The spectrum is of independent electrons on a finer mesh, with the empty bands raised by HSE06's shift. Tauc's line is fitted where α is 30,000 to 200,000 per cm, and no gap is given where it ends well below the cells' lowest transitions. The index is at 633 nm, from ε∞ in a finite field, with that spectrum's dispersion.", "check_against_measurements": {"summary": "Against measurements on dense films and bulk glasses of oxides and oxynitrides, this method's mean error, and its root-mean-square error in a change, were: density 1% low and 5% (45 cases); Young's modulus 18% low and 21% (29 cases); index 1% high and 3% (34 cases); dielectric constant κ 3% low and 37% (76 cases); Tauc gap 13% low and 23% (31 cases, and 1 with no value). Over amorphous materials of all sorts, they were 1% high and 2% for 50 bond lengths, and 1% high and 13% for 53 coordination numbers. No formation energy or thermal conductivity was compared.", "properties": {"density": {"bar": "met", "least_change_taken_as_resolved": "12%"}, "Young's modulus": {"bar": "missed, with an error in a change of 21% (23% among films), against a bar of 11% and 64% for predicting no change", "least_change_taken_as_resolved": "26%"}, "refractive index": {"bar": "missed, with an error in a change of 4.1% among films, against a bar of 3.5% and 19% for predicting no change", "least_change_taken_as_resolved": "7%"}, "dielectric constant κ": {"bar": "missed, with an error in a change of 37% (45% among films), against a bar of 15% and 90% for predicting no change", "least_change_taken_as_resolved": "57%"}, "Tauc gap": {"bar": "missed, with an error in a change of 23%, against a bar of 9% and 39% for predicting no change", "least_change_taken_as_resolved": "26%"}, "mean bond length": {"bar": "missed, with an error in a change of 2.7% among films, against a bar of 2% and 22% for predicting no change", "least_change_taken_as_resolved": "4%"}, "mean coordination number": {"bar": "missed, with an error in a change of 13% (15% among films), against a bar of 10% and 69% for predicting no change", "least_change_taken_as_resolved": "17%"}}}, "caution": "Some of these results are doubtful; see the notes after them.", "atoms_in_the_cell": {"Al": 25, "B": 3, "La": 15, "N": 21, "O": 33}, "density_g_per_cm3": 4.552, "youngs_modulus_gpa": 107.188, "mean_coordination": 4.837, "mean_bond_length_angstrom": 2.142, "formation_energy_ev_per_atom": -2.561, "static_dielectric_constant": 18.034, "refractive_index": 2.037, "tauc_gap_ev": 3.897, "bulk_modulus_gpa": 87.744, "shear_modulus_gpa": 41.341, "electronic_dielectric_constant": 3.998, "hse06_gap_between_levels_at_gamma_ev": 3.573, "failures": [], "structure_from_the_learned_potential": {"cubic_cell_side_angstrom": 10.974, "positions_angstrom": {"Al": [[7.606, 6.546, 5.831], [1.404, 1.249, 10.961], [6.358, 2.573, 9.756], [7.858, 7.741, 8.166], [2.738, 5.239, 7.28], [7.155, 2.535, 1.628], [10.632, 1.813, 8.658], [6.448, 3.915, 4.285], [5.074, 1.48, 3.403], [10.122, 2.523, 0.647], [7.389, 8.613, 10.505], [10.153, 8.629, 6.311], [10.265, 6.454, 1.285], [7.244, 10.469, 2.229], [6.432, 10.79, 8.249], [4.02, 2.379, 0.725], [8.338, 0.346, 10.501], [8.994, 4.948, 2.84], [4.125, 6.32, 4.904], [3.449, 3.55, 4.824], [0.641, 1.892, 5.438], [8.791, 3.396, 6.203], [2.17, 8.227, 6.577], [4.114, 4.583, 2.511], [1.445, 9.913, 4.736]], "B": [[6.29, 1.438, 5.828], [0.339, 3.43, 7.39], [9.64, 10.611, 8.108]], "La": [[5.833, 4.516, 7.435], [1.015, 3.549, 2.851], [0.696, 8.457, 10.183], [4.299, 7.8, 8.898], [10.694, 5.781, 5.322], [10.726, 10.312, 2.214], [3.704, 9.857, 1.287], [5.097, 9.539, 5.423], [6.613, 7.444, 3.006], [8.866, 0.644, 4.989], [1.974, 4.412, 10.234], [3.381, 1.316, 7.874], [9.53, 5.257, 8.881], [2.0, 7.184, 2.67], [6.631, 5.589, 0.135]], "N": [[0.926, 4.757, 7.478], [9.815, 3.16, 7.735], [3.366, 6.821, 6.507], [9.128, 7.293, 6.878], [8.295, 7.122, 9.849], [4.873, 3.281, 3.627], [5.812, 2.944, 0.478], [0.224, 0.281, 4.579], [7.072, 2.686, 5.624], [7.967, 9.952, 0.625], [0.248, 2.574, 10.192], [9.778, 0.228, 9.302], [9.653, 10.228, 6.868], [2.978, 5.184, 3.958], [0.689, 8.228, 5.412], [10.935, 5.788, 2.944], [3.051, 1.662, 10.279], [5.129, 0.944, 5.156], [1.013, 2.08, 7.31], [10.165, 3.124, 4.933], [2.971, 3.875, 1.274]], "O": [[5.855, 5.51, 5.038], [4.254, 7.754, 3.894], [7.526, 3.837, 2.827], [6.393, 6.921, 7.553], [8.526, 1.772, 0.628], [2.114, 2.458, 4.641], [2.695, 7.933, 0.352], [8.437, 5.909, 4.29], [0.378, 1.56, 1.552], [6.767, 1.18, 2.687], [5.249, 2.486, 8.4], [8.578, 10.146, 3.338], [6.994, 0.922, 9.522], [7.319, 9.35, 8.775], [5.746, 9.667, 2.689], [1.329, 10.463, 0.228], [2.044, 8.426, 8.326], [5.754, 7.982, 10.859], [6.937, 8.08, 5.138], [5.272, 5.794, 1.998], [8.491, 6.195, 1.581], [9.828, 3.901, 1.595], [1.988, 9.55, 3.046], [3.644, 3.856, 6.543], [8.107, 4.961, 6.662], [4.798, 10.191, 8.04], [7.309, 4.066, 9.381], [3.654, 5.399, 8.861], [4.025, 1.084, 2.03], [0.122, 5.972, 10.722], [10.874, 8.119, 1.409], [6.943, 0.46, 6.682], [2.767, 9.818, 5.919]]}}, "structure_relaxed_by_dft": {"cubic_cell_side_angstrom": 10.964, "positions_angstrom": {"Al": [[7.581, 6.536, 5.839], [1.395, 1.257, 10.956], [6.334, 2.555, 9.752], [7.863, 7.73, 8.165], [2.745, 5.245, 7.268], [7.149, 2.542, 1.626], [10.629, 1.821, 8.652], [6.451, 3.924, 4.278], [5.075, 1.478, 3.404], [10.108, 2.544, 0.634], [7.4, 8.608, 10.502], [10.139, 8.63, 6.299], [10.242, 6.45, 1.273], [7.239, 10.469, 2.227], [6.438, 10.771, 8.24], [4.007, 2.366, 0.724], [8.33, 0.358, 10.495], [8.987, 4.953, 2.838], [4.124, 6.312, 4.898], [3.447, 3.544, 4.816], [0.644, 1.866, 5.437], [8.79, 3.387, 6.202], [2.159, 8.223, 6.56], [4.116, 4.57, 2.504], [1.436, 9.903, 4.728]], "B": [[6.285, 1.446, 5.831], [0.353, 3.426, 7.376], [9.621, 10.612, 8.118]], "La": [[5.836, 4.495, 7.424], [0.997, 3.53, 2.864], [0.683, 8.463, 10.167], [4.261, 7.802, 8.918], [10.67, 5.782, 5.332], [10.713, 10.295, 2.217], [3.697, 9.844, 1.3], [5.084, 9.53, 5.411], [6.618, 7.438, 3.007], [8.841, 0.639, 4.983], [1.982, 4.419, 10.228], [3.371, 1.28, 7.86], [9.532, 5.248, 8.873], [1.99, 7.157, 2.67], [6.617, 5.588, 0.113]], "N": [[0.942, 4.752, 7.471], [9.821, 3.166, 7.717], [3.352, 6.827, 6.489], [9.133, 7.28, 6.88], [8.324, 7.124, 9.851], [4.874, 3.281, 3.629], [5.789, 2.938, 0.482], [0.205, 0.272, 4.567], [7.076, 2.685, 5.619], [7.961, 9.951, 0.628], [0.255, 2.598, 10.178], [9.776, 0.251, 9.308], [9.633, 10.215, 6.88], [2.974, 5.174, 3.949], [0.682, 8.222, 5.389], [10.907, 5.777, 2.945], [3.045, 1.653, 10.271], [5.139, 0.935, 5.149], [1.017, 2.063, 7.302], [10.171, 3.109, 4.935], [2.953, 3.859, 1.281]], "O": [[5.857, 5.519, 5.04], [4.254, 7.746, 3.886], [7.527, 3.839, 2.823], [6.405, 6.893, 7.565], [8.512, 1.79, 0.621], [2.12, 2.44, 4.644], [2.719, 7.929, 0.267], [8.413, 5.902, 4.287], [0.355, 1.566, 1.544], [6.772, 1.183, 2.686], [5.24, 2.462, 8.385], [8.569, 10.125, 3.333], [6.969, 0.906, 9.527], [7.331, 9.338, 8.771], [5.745, 9.663, 2.693], [1.317, 10.462, 0.228], [2.001, 8.424, 8.303], [5.765, 7.974, 10.846], [6.934, 8.082, 5.15], [5.279, 5.773, 1.996], [8.472, 6.209, 1.587], [9.813, 3.928, 1.571], [1.987, 9.533, 3.046], [3.652, 3.877, 6.524], [8.115, 4.953, 6.651], [4.805, 10.153, 8.034], [7.293, 4.041, 9.376], [3.669, 5.401, 8.843], [4.027, 1.077, 2.03], [0.132, 5.97, 10.716], [10.875, 8.102, 1.42], [6.943, 0.47, 6.689], [2.747, 9.824, 5.925]]}}, "notes_on_the_results": {"known_limit": "Over the 6 cells of amorphous Al₅₈La₃₆B₆ oxynitride with 39% N, 4 of the 16 B atoms have only two neighbours. The learned potential's fast quench often leaves such atoms, so boron's coordination here, and the properties that depend on it, needn't be a real glass's. In the comparison with measurements, five of nine films with much La or Zr had a calculated κ of 1.6 to 1.8 times the measured one, though two of LaLuO₃ had a third too little. So a rise in κ that comes from adding either may not be real."}, "run_times": ["melt and quench on the learned potential PET-MAD-S 1.6 (with VASP's single points, to correct its pressure), 6 runs (97 to 99 atoms): 6,796 to 7,215 s each on 4 vCPUs (AMD EPYC).", "r²SCAN+rVV10 relaxation in VASP, 6 runs (97 to 99 atoms): 326 to 1,637 s each on 16 vCPUs (AMD EPYC, Intel Xeon).", "r²SCAN response to a field in VASP, 4 runs (97 atoms): 1,313 to 2,307 s each on 16 vCPUs (AMD EPYC, Intel Xeon).", "r²SCAN+rVV10 force constants in VASP, 4 runs (97 atoms): 756 to 905 s each on 16 vCPUs (AMD EPYC).", "r²SCAN+rVV10 elastic constants in VASP, 6 runs (97 to 99 atoms): 886 to 1,815 s each on 16 vCPUs (AMD EPYC).", "HSE06 levels in VASP, 4 runs (97 atoms): 156 to 326 s each on 16 vCPUs (AMD EPYC).", "r²SCAN optical spectrum in VASP, 4 runs (97 atoms): 703 to 1,294 s each on 16 vCPUs (AMD EPYC, Intel Xeon)."]}